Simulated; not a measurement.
{"formula": "NaLaPd2In4", "space_group": "Amm2", "property": "relaxed structure and formation energy", "method": {"name": "r²SCAN", "program": "dft", "known_error": "On alloys and other crystals with few anions or none in our tests, it missed measured formation enthalpies by 0.05 eV per atom and volumes by 1.5% on average. Its competing phases and elements may have used any of our builds. Put on one zero, their energies agreed within 0.13 meV per atom in nine of ten, but about one magnetic run in fifty ended in another state."}, "notes": ["A learned potential took the relaxation's first steps, and DFT finished it. No distortion of lower symmetry was looked for, except any that an order of spins or orbitals brings, so the crystal may be unstable against one.", "The hull is built from a list of measured and predicted phases of these elements, in the same method. Most of those were relaxed by a learned potential and then loosely by DFT, which in a few left the potential's cell as it was.", "In our tests the cohesive energies of 22 transition metals missed by 0.4 eV per atom on average, and a compound carries its elements' errors in proportion.", "The states at the Fermi level are averaged over about 0.1 eV.", "A label such as Pd1 counts that element's sites, in the structure's order.", "Our list of phases has no other structure of this formula, so none was compared."], "values": {"formation_energy_eV_per_atom": -0.622, "energy_above_hull_meV_per_atom": 0, "cohesive_energy_eV_per_atom": 3.47, "band_gap_eV": 0.0, "states_at_fermi_level_per_eV_per_atom": 0.37, "unenhanced_sommerfeld_coefficient_mJ_per_K2_per_mol_of_atoms": 0.86, "density_g_per_cm3": 7.55, "volume_Å3_per_atom": 22.93, "magnetic_order": "none", "dimensions_of_bonding": 3, "is_polar": true, "nearest_neighbours_Å": {"Pd–In": 2.73, "Na–Pd": 2.87, "La–Pd": 2.89}, "neighbours": {"Na": "3 Pd (1 at 2.87 and 2 at 3.24 Å) and 10 In (2 at 3.29, 4 at 3.31 and 4 at 3.52 Å)", "La": "3 Pd (1 at 2.89 and 2 at 3.22 Å) and 10 In (2 at 3.41, 4 at 3.43 and 4 at 3.54 Å)", "Pd1": "6 In (2 at 2.73 and 4 at 2.79 Å) and 3 Na (1 at 2.87 and 2 at 3.24 Å)", "Pd2": "6 In (2 at 2.81 and 4 at 2.89 Å) and 3 La (1 at 2.89 and 2 at 3.22 Å)", "In1": "3 Pd (2 at 2.79 and 1 at 2.81 Å), 4 In (1 at 2.95, 1 at 3.11 and 2 at 3.24 Å), 3 Na (1 at 3.29 and 2 at 3.52 Å) and 2 La at 3.43 Å", "In2": "3 Pd (1 at 2.73 and 2 at 2.89 Å), 4 In (1 at 3.11 and 3 at 3.24 Å), 2 Na at 3.31 Å and 3 La (1 at 3.41 and 2 at 3.54 Å)"}, "lowest_mixture_of_other_formulas": [{"formula": "LaPd2In4", "space_group": "Pnma", "share_of_atoms": 0.375, "formation_energy_eV_per_atom": -0.688, "structure_is_by_analogy": true}, {"formula": "La2Pd3In4", "space_group": "Pnma", "share_of_atoms": 0.321, "formation_energy_eV_per_atom": -0.801, "structure_is_from": "OQMD"}, {"formula": "NaIn", "space_group": "Fd-3m", "share_of_atoms": 0.214, "formation_energy_eV_per_atom": -0.254, "structure_is_from": "the Materials Project"}, {"formula": "NaPd2In2", "space_group": "P4/mbm", "share_of_atoms": 0.089, "formation_energy_eV_per_atom": -0.523, "structure_is_from": "OQMD"}], "energy_above_that_mixture_meV_per_atom": -5}, "structure": {"cell": {"a": 7.779, "b": 4.564, "c": 10.332}, "sites": [["Na", "2a", 0, 0, 0], ["La", "2b", 0.5, 0, 0.1347], ["Pd", "2a", 0, 0, 0.2779], ["Pd", "2b", 0.5, 0, 0.8546], ["In", "4c", 0.1897, 0, 0.7158], ["In", "4c", 0.2921, 0, 0.425]], "relaxed_in": "r²SCAN", "before_relaxation": {"source": "a calculated one from the Open Quantum Materials Database", "space_group": "Amm2", "cell": {"a": 7.909, "b": 4.55, "c": 10.403}, "sites": [["Na", "2a", 0, 0, 0], ["La", "2b", 0.5, 0, 0.1335], ["Pd", "2a", 0, 0, 0.2774], ["Pd", "2b", 0.5, 0, 0.8507], ["In", "4c", 0.1906, 0, 0.7147], ["In", "4c", 0.2918, 0, 0.4248]]}}, "notes_on_the_results": {"notes": ["The formation energy is relative to bcc Na, double hcp La, fcc Pd (ferromagnetic in r²SCAN, unlike the real metal; the moments lower that metal by about 10 meV per Pd atom) and tetragonal In.", "The relaxed crystal is itself among the listed phases, one from OQMD.", "No lower state came from starting with parallel spins."]}, "run_times": {"relaxation_and_ground_state": ["The learned potential PET-MAD, first guess at the structure, which DFT may not use (8 atoms): 11 s on 4 vCPUs (AMD EPYC).", "r²SCAN single point, 5 runs (8 atoms): from 22 s (192 k-points, light settings) to 61 s (540 k-points) on 4 vCPUs (Intel Xeon), summing to 3.0 min.", "r²SCAN relaxation (8 atoms, 240 k-points, 5 steps): 18 s on 16 vCPUs (Intel Xeon).", "r²SCAN single point with band energies (8 atoms, 240 k-points, bands at 244 k-points): 14 s on 16 vCPUs (Intel Xeon).", "Together these used 21 vCPU-minutes."]}}